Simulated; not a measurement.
{"title": "A matched pair for the selective deposition of Mo: Mo(C₆H₆)₂, with no inhibitor, on Pt(111) and on SiO₂", "precursor": "Mo(C₆H₆)₂ [bis(benzene)molybdenum]", "co-reactant": "H₂ [hydrogen]", "series": ["Selective deposition: Mo(C₆H₆)₂ [bis(benzene)molybdenum], with no inhibitor, on two surfaces. The first is each member in turn, and the second is amorphous SiO₂ with 4.1 OH per nm²", "Selective deposition: each precursor, with no inhibitor, on two surfaces. The first is bare Pt(111), and the second is amorphous SiO₂ with 4.1 OH per nm²"], "method": "Plane-wave PAW DFT, on periodic slabs. Learned potentials quenched any glass and proposed the poses and paths, and r²SCAN+rVV10 refined the lowest, so it gives the structures, bond lengths and charges. The other functionals' energies are single points on those structures, with hybrids only where the slab has a gap. A lower pose or path may exist, and only a few sorts of first reaction were searched.", "known_errors": "Such calculations failed our test of whether they predict a measured selectivity. A kinetic rule, which we fixed beforehand, turned their energies into a call of growth on one surface, on the other, or with no selectivity. It was right for 22 of 50 published cases (44%), where always saying “no selectivity” is right for 25. Of the 25 selective cases it got 6 and had 3 backwards, and it called 9 of the other 25 selective. Where all the functionals agreed it was right for 19 of 38. On 24 further cases it got 11, as does that same guess. This tests the slabs, the energies and that rule together, and says nothing of any one energy's accuracy. The simpler comparisons of rates that are given here weren't tested themselves, and neither they nor the methods' agreement should be read as a forecast of whether or where a film grows. Each surface is one small, ideal patch, which is taken to stay as it is. A rate is that of the most reactive site that was found, however scarce, so a face with few such sites can seem as reactive as one with many. Steps, grain boundaries, dirt, later reactions, the precursor's decomposition in the gas and the growth of nuclei are left out, so a ratio of first steps' rates isn't a film's selectivity. This method's transition states missed our check against measurements: r²SCAN+rVV10 put 18 of 19, mostly of small molecules on silicon and metals, lower against the gas than experiments do, and was off by 0.38 eV on average (76% of their mean size, or 3.7 decades in a rate at 250 °C), and rev-vdW-DF2 by 0.30 eV (59%). A second check judged r²SCAN+rVV10's mean errors by pass marks that we fixed beforehand. Its measurements are mostly of small molecules, and its desorptions mostly of weakly bound ones, near 200 K. The 55 free-energy barriers to desorption from metals were 22% off, mostly too high, which passes, but is no better than guessing one value for all (rev-vdW-DF2 was 30% off, mostly too low, and misses). Without Au and Ag r²SCAN+rVV10's error is 32%, which would miss. The 31 on bare oxides and graphite were 18% off, which passes (rev-vdW-DF2 was 29% off, and misses). The 20 prefactors of desorption were 1.5 decades off, mostly too high, which only just passes, but is no better than guessing one value for all. The 16 free-energy barriers to a first reaction on metals were 26% off, mostly too low, which misses (rev-vdW-DF2 was 26% off, mostly too low, and misses). The 14 free-energy barriers to a layer's decomposition on metals were 51% off, mostly too high, which misses, and is no better than guessing one value for all (rev-vdW-DF2 was 50% off, and misses). The worst was four times too high, in a perfect layer that left its fragments no free site, and 3 more layers gave no value. The 10 chances that a precursor reacts at a collision were 4.2 decades off, too high in 8, which misses, and is no better than guessing one value for all (rev-vdW-DF2 was 4.0 decades off, too high in 8, and misses). About half of those references are our estimates from the dose that saturates a face, whereas the calculation is for its best site. The 12 chances that H₂ or CH₄ reacts at a collision with a metal were 1.6 decades off, too high in 12, which passes (rev-vdW-DF2 was 1.0 decades off, too high in 10, and passes). The 43 full layers' densities were 27% off, which misses. On metals the outcome was right for 42 of 43 molecules that react on heating, and 18 of 27 that leave whole, which misses. Another 5 of its slowest cases hadn't ended. No rate was checked for a precursor of Mo, Ru or Hf, on a native oxide, or for any precursor on a layer. The SiO₂ slab isn't in its lowest form. The values here count from the slab as it was prepared, unless they say otherwise.", "definitions": "Energies are electronic ones, in eV, with no zero-point term. A binding energy, a top and a reaction energy count from the surface and the molecule apart, and are negative where they lie lower. A reaction's top is its highest saddle, or what stands in for one, and its products may lie higher still. Its barrier is that top above the whole molecule's bound state, as it's given. No barrier was searched between that state and the gas or a path's start, so the desorption barrier is taken as the binding's size. A reaction's values are those of the site where its path was followed, and its product may lie lower at another. A table of the fastest reaction's rates takes each method's own fastest at each temperature. A star marks what is bound to the surface, and ·H a molecule or ligand that has taken up a hydrogen.", "rates": {"about": "Rates are by transition-state theory, from each named method's energies on r²SCAN+rVV10's structures, with a value for each temperature. The spread is the range of the methods' logarithms. rev-vdW-DF2 and optB88-vdW are close kin, so their agreement shows little. Gases are ideal, with their translation, rigid rotation, symmetry number and spin. Calculated vibrations are r²SCAN+rVV10's harmonic ones, of the whole molecule and of the surface's light atoms that it engages. A small imaginary one counts as real, and any under 50 cm⁻¹ is raised to that. Estimated vibrations come from a rule of ours, which turns a gas's rigid motions into soft vibrations and is fitted to calculated ones, so their prefactors are only typical ones. On 919 calculated states, most of them outside that fit, it misses the free energy's thermal part by 12% on average (about 13-fold in a rate at 280 °C), and by far more with bulky ligands, so it's shifted to match a like calculated state where there is one. Where H₂ meets a precursor's fragment, the estimate for a top or an added product is instead the median of the like calculated ones, which misses those by 7% on average. Every site is taken to cover 0.2 nm², to match the calculated one, to ignore its neighbours and to trap each molecule that strikes it while it's empty. Desorption follows from that by detailed balance. “At once” marks a constant over kT/h, about 10¹³ s⁻¹, where this theory fails and no spread is given. A reaction's rate is how fast an unreacted site is converted for good, if that were its only reaction. A product can fall back until its by-product leaves, or until a further step uses it up, which is assumed to take a second. Only the time that a site spends unreacted is counted, so a rate can exceed that step's. A reaction with no barrier, whose product lies below the bound molecule, is taken straight from the gas, with no wait as that molecule, so its rate is an upper limit. An H atom that splits off an arriving molecule on a metal is assumed not to return. The rate includes the wait for a molecule, so it can't exceed the collisions, and methods that all reach that limit may still differ on the barrier. Tunnelling, other conformers and a weakly bound molecule's free gliding are left out, so the spread isn't the whole error. These are single steps on an ideal face, and not rates of growth.", "celsius": [150, 250, 350], "pressures_Pa": {"precursor": 10, "co-reactant": 100}}, "surfaces": {"Pt(111)": {"is": "bare Pt(111)", "work_function_eV": {"r²SCAN+rVV10": 5.82}}, "SiO₂": {"is": "amorphous SiO₂ with 4.1 OH per nm²", "note": "This is one patch of 1.5 nm² of one glass, whose sites differ from each other and from other patches'. It has strained small rings, and hollows about 5 Å deep.", "slab's_band_edges_from_the_vacuum_eV": {"r²SCAN+rVV10": {"highest_filled": -8.15, "lowest_empty": -1.93}, "HSE06-D3(BJ)": {"highest_filled": -9.09, "lowest_empty": -1.75}}}}, "precursor_on_the_clean_surfaces": {"Pt(111)": {"cell": "1.07 nm², 64 atoms before the gas, 3×3 k-points and 570 eV", "doubts": ["Some of these results are doubtful; see the notes after them."], "whole_molecule": {"held_by": "4 bonds between its Mo and the face's Pt and 7 bonds between its C and the face's Pt", "shortest_distances_Å": {"its Mo to the face's Pt": 2.34, "its C to the face's Pt": 2.11}, "its_most_stretched_bond": "Mo–C, by 87%", "bader_charge_of_the_bound_molecule_e": 0.69, "binding_energy_eV": {"r²SCAN+rVV10": -3.7, "rev-vdW-DF2": -2.91, "optB88-vdW": -2.82, "spread": "0.88 eV (24%)"}, "vibrations": "calculated", "desorption": {"log10_prefactor_per_second_at_250_C": 19.4, "log10_rate_constant_per_second": {"r²SCAN+rVV10": [-24.9, -16.4, -10.7], "rev-vdW-DF2": [-15.5, -8.8, -4.3], "optB88-vdW": [-14.5, -8.0, -3.6], "spread": [10.4, 8.4, 7.1]}}}, "fastest_reaction_by_r²SCAN+rVV10_at_250_C": {"equation": "Mo(C₆H₆)₂ → C₁₂H₁₁Mo* + H*, by C–H scission", "doubts": ["Some of these results are doubtful; see the notes after them."], "sort": "scission of one of its C–H bonds", "lengths_at_its_top_Å": {"C–H, parting": 1.54}, "bader_charge_of_the_gas's_atoms_at_its_end_e": 0.65, "reaction_energy_eV": {"r²SCAN+rVV10": -3.37, "rev-vdW-DF2": -2.56, "optB88-vdW": -2.47, "spread": "0.90 eV (27%)"}, "vibrations": "calculated", "log10_prefactor_per_second_at_250_C": 13.9, "notes_on_the_results": {"doubts": ["By r²SCAN+rVV10 at 250 °C its H could return within a second, so its rate holds only if that H is carried off.", "On its path the molecule comes near its periodic image, so the values include that contact.", "Its reaction energy is that of a lower form of the product, to which no way was calculated."]}}, "notes_on_the_results": {"doubts": ["The bound molecule comes within 2.1 Å of its periodic image, so its energy includes that contact.", "The bound molecule has a bond far longer than in the gas (Mo–C, by 87%), so it's only loosely called whole. Its binding, and the barriers that count from it, are those of a molecule that has already opened or partly come apart.", "The program warned of the electronic state or energy of the bound molecule (unconfirmed nonmagnetic state)."]}}, "SiO₂": {"cell": "1.45 nm², 101 atoms before the gas, 1×1 k-points and 540 eV", "whole_molecule": {"held_by": "no bond or hydrogen bond, going by distances", "shortest_distances_Å": {"its Mo to the face's H": 2.81}, "bader_charge_of_the_bound_molecule_e": 0.11, "binding_energy_eV": {"r²SCAN+rVV10": -1.07, "rev-vdW-DF2": -0.94, "optB88-vdW": -1.21, "HSE06-D3(BJ)": -1.13, "ωB97M-V": -1.14, "spread": "0.27 eV (25%)"}, "vibrations": "calculated", "desorption": {"log10_prefactor_per_second_at_250_C": 16.7, "log10_rate_constant_per_second": {"r²SCAN+rVV10": [5.6, 7.7, 9.2], "rev-vdW-DF2": [7.2, 9.0, 10.2], "optB88-vdW": [4.0, 6.5, 8.1], "HSE06-D3(BJ)": [4.9, 7.2, 8.7], "ωB97M-V": [4.8, 7.1, 8.6], "spread": [3.2, 2.5, 2.1]}}}, "fastest_reaction_by_r²SCAN+rVV10_at_250_C": {"equation": "O–H* + Mo(C₆H₆)₂ → O–Mo(C₆H₆)(C₆H₆·H)*", "doubts": ["Some of these results are doubtful; see the notes after them."], "sort": "addition of the face's O–H to its C₆H₆ ligand and its Mo", "lengths_at_its_top_Å": {"O–H, parting": 3.29, "H–C, forming": 2.34, "Mo–O, forming": 2.79}, "bader_charge_of_the_gas's_atoms_at_its_end_e": 0.84, "reaction_energy_eV": {"r²SCAN+rVV10": -1.01, "rev-vdW-DF2": -0.96, "optB88-vdW": -1.34, "HSE06-D3(BJ)": -0.91, "ωB97M-V": -0.94, "spread": "0.43 eV (43%)"}, "vibrations": "calculated", "log10_prefactor_per_second_at_250_C": 12.3, "notes_on_the_results": {"doubts": ["By r²SCAN+rVV10 at 250 °C its product mostly falls back, so its rate rests on the assumed further step, and would be higher if that is quicker.", "Another proposed path, which might be lower, came to nothing in DFT.", "Its reaction energy is that of a lower form of the product, to which no way was calculated."]}}, "other_reactions": [{"equation": "Mo(C₆H₆)₂ → Mo(C₆H₆)* + C₆H₆", "no_result": "DFT followed it, but its top, its product or its rate was unsound, so its values are left out. As calculated it wasn't clearly faster than those that are given, though it might be."}]}}, "co_reactant_on_the_clean_surface": {"Pt(111)": {"cell": "1.07 nm², 64 atoms before the gas, 3×3 k-points and 570 eV", "doubts": ["Some of these results are doubtful; see the notes after them."], "whole_molecule": {"held_by": "no bond or hydrogen bond, going by distances", "shortest_distances_Å": {"its H to the face's Pt": 2.55}, "bader_charge_of_the_bound_molecule_e": -0.01, "binding_energy_eV": {"r²SCAN+rVV10": -0.08, "rev-vdW-DF2": -0.05, "optB88-vdW": -0.07, "spread": "0.03 eV"}, "vibrations": "calculated", "desorption": {"log10_prefactor_per_second_at_250_C": 11.1, "log10_rate_constant_per_second": {"r²SCAN+rVV10": [11.1, 11.1, 11.1], "rev-vdW-DF2": [11.4, 11.4, 11.3], "optB88-vdW": [11.2, 11.2, 11.2], "spread": [0.3, 0.3, 0.2]}}}, "fastest_reaction_by_r²SCAN+rVV10_at_250_C": {"equation": "H₂ → H* + H* (one of its paths)", "doubts": ["Some of these results are doubtful; see the notes after them."], "sort": "a reaction in which its H–H bond parts", "bader_charge_of_the_gas's_atoms_at_its_end_e": -0.01, "reaction_energy_eV": {"r²SCAN+rVV10": -1.05, "rev-vdW-DF2": -0.78, "optB88-vdW": -0.69, "spread": "0.36 eV (34%)"}, "vibrations": "calculated", "notes_on_the_results": {"doubts": ["No barrier was found on the path to its product. By r²SCAN+rVV10 at 250 °C its H could return within a second, so its rate holds only if that H is carried off."]}}, "log10_rate_of_the_fastest_reaction_per_site_per_second": {"r²SCAN+rVV10": [6.3, 6.2, 6.2], "rev-vdW-DF2": [6.3, 6.2, 6.2], "optB88-vdW": [6.3, 6.2, 6.2], "spread": [0.0, 0.0, 0.0]}, "other_reactions": [{"equation": "H₂ → H* + H* (one of its paths)", "doubts": ["Some of these results are doubtful; see the notes after them."], "r²SCAN+rVV10": {"top_eV": -0.06, "reaction_energy_eV": -1.05}, "notes_on_the_results": {"doubts": ["Its saddle is very loose, or another motion's."]}}], "notes_on_the_results": {"doubts": ["The program warned of the electronic state or energy of the bound molecule (unconfirmed nonmagnetic state)."]}}}, "co_reactant_on_what_the_precursor_leaves_at_250_C": {"SiO₂": {"the_fragment": "It's the product of O–H* + Mo(C₆H₆)₂ → O–Mo(C₆H₆)(C₆H₆·H)*. The fragment is taken as given. By r²SCAN+rVV10 at 250 °C and 10 Pa it forms at 10^-0.2 s⁻¹ for each site, and falls back at 10^5.0 s⁻¹. That first reaction has doubts of its own. ·H₂ marks a ligand that has taken up two hydrogens. An atom that is called the face's may be the fragment's.", "cell": "1.45 nm², 126 atoms before the gas, 1×1 k-points and 540 eV", "whole_molecule": {"held_by": "no bond or hydrogen bond, going by distances", "shortest_distances_Å": {"its H to the face's H": 2.26}, "bader_charge_of_the_bound_molecule_e": 0.0, "binding_energy_eV": {"r²SCAN+rVV10": -0.09, "rev-vdW-DF2": -0.09, "optB88-vdW": -0.11, "HSE06-D3(BJ)": -0.11, "ωB97M-V": -0.11, "spread": "0.02 eV"}, "vibrations": "calculated", "desorption": {"log10_rate_constant_per_second": {"r²SCAN+rVV10": ["at once", "at once", "at once"], "rev-vdW-DF2": ["at once", "at once", "at once"], "optB88-vdW": ["at once", "at once", 13.1], "HSE06-D3(BJ)": ["at once", "at once", 13.1], "ωB97M-V": ["at once", "at once", 13.1]}}}, "fastest_reaction_by_r²SCAN+rVV10_at_250_C": {"equation": "Mo(C₆H₆)(C₆H₆·H)* + H₂ → MoH(C₆H₆)(C₆H₆·H)* + H*, with that H on an atom that held the fragment, and then MoC₁₂H₁₄ leaves to the gas", "doubts": ["Some of these results are doubtful; see the notes after them."], "sort": "scission of its H–H bond across the fragment's bond to the face", "lengths_at_its_top_Å": {"H–H, parting": 0.75, "H–O, forming": 2.28, "Mo–H, forming": 2.45}, "barrier_eV": {"r²SCAN+rVV10": 0.69, "rev-vdW-DF2": 0.68, "optB88-vdW": 0.68, "HSE06-D3(BJ)": 0.66, "ωB97M-V": 0.68, "spread": "0.03 eV (4%)"}, "top_eV": {"r²SCAN+rVV10": 0.59, "rev-vdW-DF2": 0.6, "optB88-vdW": 0.57, "HSE06-D3(BJ)": 0.55, "ωB97M-V": 0.57, "spread": "0.05 eV (8%)"}, "reaction_energy_with_the_by_product_in_the_gas_eV": {"r²SCAN+rVV10": 1.17, "rev-vdW-DF2": 1.15, "optB88-vdW": 1.54, "HSE06-D3(BJ)": 1.14, "ωB97M-V": 1.25, "spread": "0.40 eV (34%)"}, "desorption_barrier_of_the_by_product_eV": {"r²SCAN+rVV10": 1.28, "rev-vdW-DF2": 1.19, "optB88-vdW": 1.52, "HSE06-D3(BJ)": 1.42, "ωB97M-V": 1.37, "spread": "0.33 eV (26%)"}, "vibrations": "calculated and estimated", "log10_prefactor_per_second_at_250_C": 11.7, "notes_on_the_results": {"doubts": ["Its by-product was taken away and the rest relaxed. A short scan of any bond that held it met nothing harder than the reaction itself, but no saddle was searched for, so the rate is an upper limit.", "A path with a saddle 0.29 eV lower was passed over, for its poorer product or its other stages."]}}, "log10_rate_of_the_fastest_reaction_per_site_per_second": {"r²SCAN+rVV10": [-4.4, -2.1, -0.9], "rev-vdW-DF2": [-4.2, -2.1, -1.0], "optB88-vdW": [-8.2, -5.2, -2.9], "HSE06-D3(BJ)": [-4.1, -1.8, -0.6], "ωB97M-V": [-5.3, -2.5, -0.9], "spread": [4.1, 3.4, 2.3]}, "other_reactions": [{"equation": "Mo(C₆H₆)(C₆H₆·H)* + H₂ → Mo(C₆H₆·H)(H₂)* + C₆H₆, with further changes of bonds, with the co-reactant's H–H bond parted", "doubts": ["Some of these results are doubtful; see the notes after them."], "r²SCAN+rVV10": {"top_eV": 1.06, "reaction_energy_with_the_by_product_in_the_gas_eV": 1.17}, "notes_on_the_results": {"doubts": ["Its top is a constrained structure, and no saddle.", "Bonds other than its own changed too, and the energies include that."]}}, {"equation": "Mo(C₆H₆)(C₆H₆·H)* + H₂ → MoH(C₆H₆)* + C₆H₆·H₂", "doubts": ["Some of these results are doubtful; see the notes after them."], "r²SCAN+rVV10": {"top_eV": 0.84, "reaction_energy_with_the_by_product_in_the_gas_eV": 1.67}, "notes_on_the_results": {"doubts": ["One of its bonds parts where no saddle was located, so its saddle is that of another stage."]}}]}}, "comparison": {"about": "These are calculated steps on ideal slabs, and no forecast of whether or where a film grows, even where the methods agree. A rule that we built on such steps called 22 of 50 published cases of selective deposition rightly (44%), where always saying “no selectivity” gets 25. What follows comes from the same states as the rates above. The precursor's uptake is how often an empty site gains it for at least a second. Where the bound molecule stays that long, every collision is assumed to count, less any that a calculated saddle before that state turns back. Otherwise it's the collisions times the chance of its likeliest reaction that leaves its central atom there. It has a range where a product can fall back or carry that atom off, or where the whole molecule, if it ignored its neighbours, would fill most sites but leaves within a second, as the further step that uses that state up takes a second or no time. Where r²SCAN+rVV10 has a by-product leave within that second, its calculated exit is the further step, and gives no range.", "log10_of_the_precursor's_uptake_on_Pt(111)_over_that_on_SiO₂": {"r²SCAN+rVV10": ["4.4 to 7.3", "4.4 to 9.4", "4.4 to 10.7"], "rev-vdW-DF2": ["4.5 to 7.9", "4.5 to 9.8", "4.4 to 11.1"], "optB88-vdW": ["0.0 to 3.4", "0.5 to 6.2", "1.0 to 8.1"], "spread": [4.5, 4.0, 3.4]}, "at_250_C": "By r²SCAN+rVV10, on Pt(111) the precursor binds by 3.7 eV and stays, and is assumed to be taken up at every collision, which is an upper limit, as any barrier on its way in is left out. On Pt(111) its bound state already has a bond far longer than in the gas, and so is partly reacted. On SiO₂ the precursor is taken up by reacting (O–H* + Mo(C₆H₆)₂ → O–Mo(C₆H₆)(C₆H₆·H)*), at about 10^-5 s⁻¹, or at about 10^0 s⁻¹ if that product, which can fall back, is used up at once. On SiO₂ that reaction may have an easier way than the one that is given, so the rate may be too low. Its calculated uptake is at least tenfold faster on Pt(111) by r²SCAN+rVV10 and rev-vdW-DF2, but left undecided between the two by optB88-vdW."}}